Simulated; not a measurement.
{"formula": "BaGeS2", "space_group": "P2_1/c", "property": "lattice thermal conductivity", "of": {"temperature_K": 300}, "method": {"name": "the phonons' Boltzmann equation with three-phonon, four-phonon and isotope scattering, and wave-like tunnelling between branches, on forces from r²SCAN+rVV10", "program": "The DFT code, phono3py 4.13 and FourPhonon 1.3, with our own scripts for the force constants", "known_error": "In our test of r²SCAN near 300 K on 44 crystals that are bonded in three dimensions, it lay typically 13% above single crystals' measured values and 50% above polycrystals', and one in ten was off by a factor of 2."}, "notes": ["The crystal is taken as perfectly ordered, and any mixing of its elements on one kind of site, as in a solid solution, would usually lower the conductivity, and greatly if their masses differ widely.", "The conductivity is a mean over directions, for the perfect lattice as it is at 0 K, whether or not that survives to this temperature.", "The force constants were fitted to the forces in 86 randomly displaced supercells, with Born charges found by perturbation theory with r²SCAN.", "The strongest bonds set the cubic forces' share, which says little of a loosely held atom.", "The carriers' medians are weighted by the heat that each mode carries, and that of the free path needn't be the product of the other two. These medians follow whichever modes still carry the heat, so more scattering can raise them.", "The carriers' speed along a direction is only its part that way, and the figures that name no direction are of the mean.", "Branches are counted from the lowest at each wavevector.", "The phonons' mesh has 495 wavevectors, and a listed mode's share of the heat is that of all its equivalent wavevectors together. The modes nearest Γ also stand for the longer waves that the mesh misses, so their shares, and those of the lowest frequencies, depend on the mesh.", "Tunnelling between branches is in the conductivity, and is left out of the shares of the heat and of the medians.", "An element's sites are numbered in the order in which the structure lists them.", "Wavevectors q are in the reciprocal axes of the conventional cell.", "The remaining notes are on the crystal's structure and ground state.", "The gap in r²SCAN+rVV10 is typically 20 to 30% too narrow, by our tests."], "caution": "Some of these results are doubtful; see the notes after them.", "structure": {"cell": {"a": 5.904, "b": 11.855, "c": 6.196, "beta": 98.94}, "sites": [["Ba", "4e", 0.0835, 0.1156, 0.2594], ["Ge", "4e", 0.4335, 0.6381, 0.6931], ["S", "4e", 0.172, 0.124, 0.7716], ["S", "4e", 0.3894, 0.6706, 0.0699]], "relaxed_in": "r²SCAN+rVV10", "starting_structure": "a calculated one from the Open Quantum Materials Database"}, "values": {"conductivity_W_per_m_K": 0.95, "conductivity_by_axis_W_per_m_K": {"a": 1.2, "b": 0.58, "c": 1.1}, "principal_conductivities_W_per_m_K": [0.58, 0.96, 1.3], "isotopically_pure_conductivity_W_per_m_K": 0.96, "conductivity_in_100_nm_grains_W_per_m_K": 0.84, "conductivity_by_axis_within_one_100_nm_grain_W_per_m_K": {"a": 1.0, "b": 0.5, "c": 1.1}, "frequency_below_which_heat_is_carried_in_100_nm_grains_cm-1": {"50%": 46, "90%": 173}, "percent_of_heat_by_the_lowest_three_branches_in_100_nm_grains": 27, "lattice_thermal_diffusivity_mm2_per_s": 0.65, "isochoric_heat_capacity_MJ_per_m3_K": 1.45, "heat_carriers": {"median_free_path_nm": 5.6, "median_speed_km_per_s": 1.5, "median_lifetime_ps": 3.8, "percent_of_heat_capacity_that_carries_half_the_heat": 3.1}, "heat_carriers_along_the_best_direction": {"median_speed_km_per_s": 1.3, "median_lifetime_ps": 3.8, "percent_of_heat_capacity_that_carries_half_the_heat": 1.7}, "heat_carriers_along_the_worst_direction": {"median_speed_km_per_s": 1.1, "median_lifetime_ps": 4.6, "percent_of_heat_capacity_that_carries_half_the_heat": 0.82}, "frequency_below_which_heat_is_carried_cm-1": {"50%": 42, "90%": 132}, "percent_of_heat_by_frequency_cm-1": {"0 to 50": 59, "50 to 100": 23, "100 to 150": 9, "150 to 200": 1, "200 to 250": 2, "250 to 300": 3, "over 300": 3}, "percent_of_heat_by_branch": {"1": 8, "2": 14, "3": 8, "4": 6, "5": 16, "6": 9, "7 to 48": 40}, "modes_that_carry_the_most_heat": [{"branch": 5, "at": "q = (1/11, 0, 0)", "equivalent_wavevectors": 2, "frequency_cm-1": 22, "speed_km_per_s": 4.2, "lifetime_ps": 30, "percent_of_heat": 4.4}, {"branch": 2, "at": "q = (0, 1/5, 0)", "equivalent_wavevectors": 2, "frequency_cm-1": 12, "speed_km_per_s": 2.1, "lifetime_ps": 70, "percent_of_heat": 2.8}, {"branch": 6, "at": "q = (1/11, 1/5, −1/9)", "equivalent_wavevectors": 4, "frequency_cm-1": 39, "speed_km_per_s": 3.1, "lifetime_ps": 12, "percent_of_heat": 1.7}, {"branch": 5, "at": "q = (0, 0, 1/9)", "equivalent_wavevectors": 2, "frequency_cm-1": 25, "speed_km_per_s": 4.1, "lifetime_ps": 9.8, "percent_of_heat": 1.6}, {"branch": 5, "at": "q = (1/11, 1/5, 0)", "equivalent_wavevectors": 4, "frequency_cm-1": 27, "speed_km_per_s": 3.0, "lifetime_ps": 10, "percent_of_heat": 1.5}, {"branch": 2, "at": "q = (1/11, 0, 0)", "equivalent_wavevectors": 2, "frequency_cm-1": 9, "speed_km_per_s": 2.1, "lifetime_ps": 38, "percent_of_heat": 1.3}, {"branch": 5, "at": "q = (0, 1/5, 1/9)", "equivalent_wavevectors": 4, "frequency_cm-1": 29, "speed_km_per_s": 3.3, "lifetime_ps": 7.5, "percent_of_heat": 1.3}, {"branch": 2, "at": "q = (0, 0, 1/9)", "equivalent_wavevectors": 2, "frequency_cm-1": 10, "speed_km_per_s": 1.9, "lifetime_ps": 30, "percent_of_heat": 1.1}], "heat_capacity_weighted_anharmonic_linewidth_percent_of_frequency": 3.3, "cubic_forces_at_classical_thermal_displacements_percent_of_harmonic": 20, "four_phonon_percent_of_heat_carrying_phonons_scattering": 13, "tunnelling_percent_of_conductivity": 14}, "ground_state": {"method": "r²SCAN+rVV10", "program": "dft", "energy_above_hull_meV_per_atom": 101, "magnetic_order": "none"}, "notes_on_the_results": {"notes": ["The direction of the lowest principal value lies along b.", "The conductivity would be 16% higher without four-phonon scattering, and 4% lower in the relaxation-time approximation.", "Our own correction for the longest sound waves, which phono3py's mesh samples poorly, gives 8% of the conductivity.", "The grains' walls are taken to scatter every phonon. The conductivity in grains includes 0.13 W/(m K) of tunnelling, which was calculated again with the walls' scattering added to the modes' widths. The values by axis within one grain include tunnelling.", "Tunnelling isn't calculated again for the mean values without four-phonon scattering and with one isotope of each element, but is held at 0.13 W/(m K).", "By the fitted force constants, the lowest optical mode at Γ is 12 cm⁻¹, with 53% of its kinetic energy on Ba, 25% on Ge and 22% on S (17% on S2); and the lowest mode of the waves that double the cell, at q = (0, 1/2, 0), is 16 cm⁻¹, with 51% of its kinetic energy on Ba, 27% on Ge and 23% on S (15% on S2). Under 40 cm⁻¹ the fit can be off by tens of cm⁻¹, and can hide a weak instability. A mode can be low because its atoms are heavy, so these shares needn't show which atom is held most loosely.", "The fitted force constants give no imaginary phonon.", "Its harmonic spectrum, by frozen waves, leaves it unsettled whether any mode is imaginary. The lowest came out at 3i cm⁻¹ at q = (0, 1/6, 0)."]}, "run_times": {"this_property": ["Drawing of randomly displaced supercells: 1 s on 4 vCPUs (Intel Xeon).", "r²SCAN+rVV10 single point, 90 runs: from 8 s (48 atoms, 6 k-points) to 62 s (80 atoms, 2×2×2 k-mesh) on 16 vCPUs, summing to 25 min.", "r²SCAN DFPT permittivity and Born charges with their ground state (16 atoms, 40 k-points, further k-points of its own for the field's response): 48 s on 16 vCPUs (AMD EPYC).", "phono3py and FourPhonon, phonon Boltzmann transport with three-phonon scattering and randomly sampled four-phonon processes, after a fit of force constants to given forces (16 atoms, 495 three-phonon q-points): 12 min on 16 vCPUs (AMD EPYC).", "Together these used 10 vCPU-hours."]}}